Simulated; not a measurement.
{"formula": "BaMg2Au4Al", "space_group": "R-3m", "property": "Mössbauer parameters", "of": {"nucleus": "197Au"}, "method": {"name": "r²SCAN", "program": "dft", "known_error": "Those of linear gold(I) were 11 to 38% too small, and those of square-planar gold(III) up to 1.9 mm/s off, most of all where the measured one is near zero."}, "notes": ["Spin–orbit coupling is left out, which can move the gradients at and beside Au. In our tests it moved some heavy elements' by next to nothing, and Bi's in Bi₂Se₃ by over half.", "The line was fitted to shifts from −1.47 to +2.45 mm/s, so one outside that range may be further off."], "values": {"sites": {"Au1": {"isomer_shift_mm_per_s": null, "quadrupole_splitting_mm_per_s": 0.72, "Vzz_1e21_V_per_m2": 6.8, "asymmetry": 0, "Vzz_axis": "along c (towards a neighbouring Mg)"}, "Au2": {"isomer_shift_mm_per_s": null, "quadrupole_splitting_mm_per_s": -0.66, "Vzz_1e21_V_per_m2": -6.26, "asymmetry": 0, "Vzz_axis": "along c (towards a neighbouring Al)"}}}, "structure": {"cell": {"a": 4.527, "c": 29.535}, "sites": [["Ba", "3a", 0, 0, 0], ["Mg", "6c", 0, 0, 0.2333], ["Au", "6c", 0, 0, 0.1382], ["Au", "6c", 0, 0, 0.4091], ["Al", "3b", 0, 0, 0.5]], "relaxed_in": "r²SCAN", "starting_structure": "a calculated one from the Alexandria database"}, "ground_state": {"method": "r²SCAN", "program": "dft", "energy_above_hull_meV_per_atom": 90, "magnetic_order": "none"}, "notes_on_the_results": {"notes": ["The parameters are for atoms at rest. Velocities are for the γ ray of 77.3 keV. The splitting has the sign of eQVzz, for the ground level's tabulated quadrupole moment Q of +547 mb (Stone, IAEA, INDC(NDS)-0833, 2021). A site's number counts its element's sites in the structure's order.", "At Au1 the isomer shift comes out as +3.46 mm/s.", "At Au2 the isomer shift comes out as +6.74 mm/s.", "By Löwdin's projections in the DFT code, Au1's d orbitals hold 9.72 electrons, and dxy + dx²−y² − (dxz + dyz)/2 − dz² is −0.04, with z along the axis of Vzz; Au2's d orbitals hold 9.74 electrons, and dxy + dx²−y² − (dxz + dyz)/2 − dz² is +0.03, with z along the axis of Vzz. These counts move charge from anions to cations, so they compare only between sites with like neighbours, and to about 0.03 electron. A positive imbalance makes Vzz more positive, but uneven p orbitals, which aren't counted, often outweigh it.", "The isomer shift is against a source in Pt, from the density at the nucleus by a straight line that is fitted to the measured shifts of 12 sites. It misses those by nearly a fifth of their range, so the shift isn't given as a value."]}, "run_times": {"this_property": ["r²SCAN single point with electric field gradients (8 atoms, 2,700 k-points): 41 s on 4 vCPUs (Intel Xeon).", "r²SCAN single point with electric field gradients on a coarser k-mesh as a check (8 atoms, 1,323 k-points): 68 s on 4 vCPUs (Intel Xeon).", "r²SCAN single point (8 atoms, 578 k-points): 23 s on 4 vCPUs (AMD EPYC).", "Together these used 8.8 vCPU-minutes."]}}